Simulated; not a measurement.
{"formula": "Ba3V2O7", "space_group": "I4/mmm", "property": "dielectric response", "method": {"name": "r²SCAN+U (U = 1 eV on V) finite displacements for the vibrations and the Born charges, by forces and Berry phases, and PBEsol+U (U = 2.4 eV on V) perturbation theory for the electronic permittivity, at 0 K, in its magnetic order and averaged over that order's domains", "program": "dft", "known_error": "In our tests on magnetic insulators, nearly all with a U, PBEsol's electronic permittivity on its own structures was typically 17% above the measured one (17 crystals, whose mean errors ran from 5 to 40%), and in CrN, where it stood in as it does here, both permittivities were about 35% above those of one measured film."}, "notes": ["The indices and the reflectance, at normal incidence, hold well below the gap and above the vibrations, and the polarisability is by Clausius and Mossotti's relation. A single permittivity is a mean over directions, and the single index and the reflectance follow from the mean electronic permittivity. The principal indices are listed lowest first, and the birefringence is their spread.", "Tensors have x along a and y in the plane of a and b, and a Born tensor is that of the atom at its site's listed position, with a row for each direction of the field. An element's sites are numbered in the structure's order.", "The listed frequencies are harmonic, at Γ and transverse, with each degenerate set given once, and a negative one is imaginary. Stability away from Γ wasn't calculated.", "The remaining notes are on the crystal's structure and ground state.", "r²SCAN+U can choose the wrong magnetic order, or give one to a crystal that really has none.", "A U can give moments to a compound with one d electron that really has none, as it does the metal SrVO₃, and VO₂, whose ions really pair."], "caution": "Some of these results are doubtful; see the notes after them.", "structure": {"cell": {"a": 4.03, "c": 20.74}, "sites": [["Ba", "2a", 0, 0, 0], ["Ba", "4e", 0, 0, 0.1796], ["V", "4e", 0, 0, 0.4054], ["O", "2b", 0, 0, 0.5], ["O", "4e", 0, 0, 0.3169], ["O", "8g", 0, 0.5, 0.0938]], "relaxed_in": "r²SCAN+U (U = 1 eV on V)", "starting_structure": "a calculated one from the Open Quantum Materials Database"}, "values": {"static_permittivity": null, "electronic_permittivity": 6.0, "ionic_permittivity": null, "refractive_index": 2.45, "principal_refractive_indices": [2.421, 2.464, 2.464], "birefringence": 0.043, "reflectance_below_the_gap": 0.177, "electronic_polarisability_Å3_per_formula_unit": 25.1, "static_permittivity_tensor": null, "electronic_permittivity_tensor": [[6.07, 0, 0], [0, 6.07, 0], [0, 0, 5.86]], "born_charges_e": [{"site": "Ba1", "mean": 2.58, "tensor": [[2.79, 0, 0], [0, 2.79, 0], [0, 0, 2.14]]}, {"site": "Ba2", "mean": 2.83, "tensor": [[2.7, 0, 0], [0, 2.7, 0], [0, 0, 3.1]]}, {"site": "V", "mean": 6.03, "tensor": [[6.1, 0, 0], [0, 6.1, 0], [0, 0, 5.89]]}, {"site": "O1", "mean": -3.03, "tensor": [[-2.07, 0, 0], [0, -2.07, 0], [0, 0, -4.93]]}, {"site": "O2", "mean": -2.86, "tensor": [[-2.15, 0, 0], [0, -2.15, 0], [0, 0, -4.27]]}, {"site": "O3", "mean": -2.89, "tensor": [[-5.03, 0, 0], [0, -1.97, 0], [0, 0, -1.66]]}], "infrared_active_frequencies_cm-1": [-93, 102, 147, 181, 183, 296, 334, 369, 462, 468, 640], "permittivity_that_each_adds": null, "other_optical_frequencies_cm-1": [41, 97, 128, 190, 246, 322, 327, 347, 439, 479, 652], "highest_polar_longitudinal_frequency_cm-1": 658}, "ground_state": {"method": "r²SCAN+U", "program": "dft", "energy_above_hull_meV_per_atom": 52, "magnetic_order": "antiferromagnetic"}, "notes_on_the_results": {"notes": ["Perturbation theory here doesn't take r²SCAN with spin, so the electronic permittivity is PBEsol+U's, on the same structure. HSE06 gave no electronic permittivity. The electrons did not reach self-consistency. So PBEsol stood in for HSE06, with a U of 2.4 eV on V. In our tests PBEsol+U's value was 8 to 34% above HSE06's in seven magnets, and 81% in one with a narrow gap, so it doesn't compare well with another crystal's in HSE06.", "The static permittivity is too unsure to count as a result. A vibration at Γ is imaginary, at 93i cm⁻¹, so in r²SCAN+U the crystal would distort, unless zero-point motion or heat holds it. The ions' response holds only at a minimum. Moving the atoms along the vibration at 93i cm⁻¹ would lower the space group to Imm2 or Fmm2, or further, depending on how its components are combined. From the electrons and the real vibrations alone, the static permittivity would be 13.2 in the plane of a and b and 23.5 along c, with a mean of 16.6.", "The lowest optical vibration's kinetic energy is 63% O and 36% V, and the highest one's 71% O and 28% V.", "By site, the lowest vibration's kinetic energy is 36% V, 28% O3 and 27% O2.", "With so narrow a gap the electronic permittivity can be far off.", "Whether it has a gap depends on its magnetic state, since it is a metal in at least one other that was tried.", "The structure's symmetry forbids piezoelectricity.", "For comparison, the crystal was relaxed again and calculated wholly in PBEsol, with a U of 2.4 eV on V. Its volume there is 2.3% smaller. That gives a mean electronic permittivity of 6.04 and no firm static one, with the lowest vibration at 61 cm⁻¹. That relaxation, and any run in PBEsol with phonons or Berry phases, count in this record's times, but not in its values.", "The remaining notes are on the crystal's structure and ground state.", "The lowest calculated mixture of competing phases rests on the fitted energy of V, with which that metal's compounds are usually off by 0.1 eV for each of its atoms, and seldom by over 0.3. Alloys and other metal-rich compounds of V are left out in r²SCAN+U, and one of them might lower the mixture."]}, "run_times": {"this_property": ["r²SCAN+U finite-difference Γ-point phonons with their ground state (24 atoms, 128 k-points, spin-polarised): 53 min on 16 vCPUs (AMD EPYC).", "r²SCAN+U single point with Berry-phase polarisation, 11 runs (24 atoms, 7×7×7 k-mesh, spin-polarised): 3.0 to 6.6 min each on 16 vCPUs (AMD EPYC), summing to 47 min.", "r²SCAN+U single point with Berry-phase polarisation, 6 runs (24 atoms, 7×7×7 k-mesh, spin-polarised): 7.2 to 8.5 min each on 32 vCPUs (AMD EPYC), summing to 47 min.", "HSE06 single point, with its SCF unconverged, 2 runs (24 atoms, 32 k-points, spin-polarised): 87 s to 2.6 min each on 16 vCPUs (AMD EPYC).", "PBEsol+U single point, 6 runs (24 atoms, spin-polarised): from 7 s (24 k-points, light settings) to 13 s (32 k-points) on 4 vCPUs (AMD EPYC), summing to 58 s.", "PBEsol+U single point, 3 runs (24 atoms, spin-polarised): from 11 s (128 k-points) to 13 s (160 k-points) on 16 vCPUs (AMD EPYC), summing to 36 s.", "PBEsol+U search for the lowest filling of the orbitals, 3 runs (24 atoms, 15 k-points, spin-polarised, light settings): 4 to 75 s each on 4 vCPUs (AMD EPYC), summing to 85 s.", "PBEsol+U single point with band energies, 6 runs (24 atoms, 128 k-points, spin-polarised): from 10 s (bands at 30 k-points) to 22 s (bands at 83 k-points) on 16 vCPUs (AMD EPYC), summing to 1.7 min.", "PBEsol+U DFPT permittivity and Born charges with their ground state (24 atoms, 128 k-points, 256-point k-mesh for the field's response in a reduced basis, spin-polarised): 6.2 min on 32 vCPUs (AMD EPYC).", "PBEsol+U relaxation (24 atoms, 75 k-points, spin-polarised, 6 steps): 13 s on 16 vCPUs (AMD EPYC).", "PBEsol+U DFPT Γ-point phonons, permittivity and Born charges with their ground state (24 atoms, 128 k-points, 256-point k-mesh for the field's response in a reduced basis, spin-polarised): 90 min on 16 vCPUs (AMD EPYC).", "Together these used 81 vCPU-hours."]}}